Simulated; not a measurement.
{"formula": "FeNi4Zn5", "space_group": "P4/mmm", "property": "magnetic ground state among collinear orders", "method": {"name": "r²SCAN", "program": "dft", "known_error": "On metals of V to Ni other than oxides and halides in our tests, it told rightly whether a magnet has a net moment or is an antiferromagnet in 82 of 96, made strong magnets' net moments 14% too large on average, and gave moments to 13 of 22 that have no magnetic order. Its competing phases and elements may have used any of our builds. Put on one zero, their energies agreed within 0.13 meV per atom in nine of ten, but about one magnetic run in fifty ended in another state."}, "notes": ["The moments are spins alone, and a site's is that within a sphere whose radius is about 0.4 of its atom's shortest bond.", "A label such as Ni1 counts that element's sites, in the structure's order.", "r²SCAN puts the magnetic metals Cr, Fe and Co too low in energy beside many of their compounds, so one that has been made can seem unstable, most of all where that element is among its competing phases.", "Plain r²SCAN's moments in the antiferromagnetic metals that we tested were about right where the measured ones are large, but 1 to 2 μB too high where those are about 2 μB or less. Plain r²SCAN also gives moments, small or large, to many metals that have no magnetic order."], "caution": "Some of these results are doubtful; see the notes after them.", "values": {"magnetic_order": "antiferromagnetic", "kind_of_order_is_decided_in_this_method": false, "net_moment_μB_per_formula_unit": 0.0, "site_moments_μB": {"Fe": [2.81, -2.81], "Ni1": [0.08, -0.08], "Zn2": [0.03, -0.03]}, "list_of_orders": [{"order": "parallel spins", "energy_meV_per_magnetic_atom": 0}, {"order": "the ground state's order (spins opposed in none of the Fe–Fe pairs at 2.66 Å and all at 16.64 Å)", "energy_meV_per_magnetic_atom": 6.8}, {"order": "spins opposed in 1/4 of the Fe–Fe pairs at 2.66 Å and all at 16.64 Å", "energy_meV_per_magnetic_atom": 131}, {"order": "spins opposed in 1/4 of the Fe–Fe pairs at 2.66 Å and none at 16.64 Å", "energy_meV_per_magnetic_atom": 132}, {"order": "spins opposed in all of the Fe–Fe pairs at 2.66 Å and none at 16.64 Å", "energy_meV_per_magnetic_atom": 427}]}, "structure": {"cell": {"a": 2.661, "c": 16.643}, "sites": [["Fe", "1a", 0, 0, 0], ["Ni", "2g", 0, 0, 0.2074], ["Ni", "2g", 0, 0, 0.4026], ["Zn", "1d", 0.5, 0.5, 0.5], ["Zn", "2h", 0.5, 0.5, 0.1097], ["Zn", "2h", 0.5, 0.5, 0.305]], "relaxed_in": "r²SCAN", "starting_structure": "a calculated one from the Alexandria database"}, "ground_state": {"method": "r²SCAN", "program": "dft", "energy_above_hull_meV_per_atom": 26}, "notes_on_the_results": {"notes": ["By their coarse meshes of k-points, the list's energies can be several meV off.", "The magnetic order is undecided, since the lowest states are too close to rank with confidence. One of them has a net moment of 2.5 μB per formula unit, and the values are for another. Spins are parallel out to 16.19 Å, and opposed in all of the Fe–Fe pairs at 16.64 Å and in none at 16.83 Å. The spins form alternating (001) layers, 16.6 Å apart.", "This is the lowest state found from ten collinear starts. The list's distances and energies, per Fe, are from rougher runs with fewer k-points, on the structure relaxed from parallel spins. With the full k-points, and relaxed only where that promised a gain, this state lies 1.7 meV per Fe below parallel spins. Relaxing this order promised next to no gain, so its structure is the one to which the parallel start relaxed. The list leaves out further states, from +201 up."]}}